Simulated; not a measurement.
{"formula": "Ca2Ni2Ga3", "space_group": "C2/m", "property": "Bader charges", "method": {"name": "r²SCAN, with Bader's analysis of the density", "program": "our DFT code", "known_error": "In our tests on over 100 crystals, our DFT code's and VASP's mean charges of an element differed by 0.01 e in the median, and by about 0.3 e at most, in perchlorates, where our DFT code's match a calculation with all the electrons."}, "notes": ["Sites are numbered by element in the order of the structure's list, and are given only where an element's atoms differ by 0.05 e or more.", "A Bader charge is not an oxidation state: in a salt it's usually smaller, and in an alloy it also counts how the atoms share the space.", "Our own script averages the atoms' charges, and gives any maximum of the density on a bond between two like atoms of a non-metal or metalloid to those atoms.", "Electrons between the atoms, as in an electride, count as an atom's unless the density has a maximum there."], "values": {"mean_charges_e": {"Ca": 1.33, "Ni": -0.79, "Ga": -0.35}, "charges_of_unlike_sites_e": {"Ga1": -0.28, "Ga2": -0.39}, "mean_basin_volumes_Å3": {"Ca": 14.4, "Ni": 18.4, "Ga": 20.5}}, "structure": {"cell": {"a": 10.37, "b": 3.977, "c": 7.11, "beta": 119.64}, "sites": [["Ca", "4i", 0.3606, 0, 0.2344], ["Ni", "4i", 0.3797, 0, 0.8017], ["Ga", "2a", 0, 0, 0], ["Ga", "4i", 0.1525, 0, 0.4425]], "relaxed_in": "r²SCAN", "starting_structure": "a calculated one from the Alexandria database"}, "ground_state": {"method": "r²SCAN", "program": "our DFT code", "energy_above_hull_meV_per_atom": 33, "magnetic_order": "none"}, "run_times": {"this_property": ["Our DFT code, r²SCAN single point with Bader charges (7 atoms, 756 k-points): 15 s on 16 vCPUs (AMD EPYC)."]}}